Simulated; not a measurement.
{"series": "A molecule breaks one of a surface atom's bonds (the proton's relay: none; the surface: α-cristobalite SiO₂(101) with 4.9 single silanols per nm²; the site: 1; the bond: to *O (a back bond); the atom's end groups: F; the atom's bonds to the solid: 3; the strain, in %: 4)", "what_changes": "the etchant", "about": "These values are gathered from the members' own records, and the series may have further members that aren't given here. A pair of members is compared in the methods that have both. The methods disagree on it if two put it in opposite orders, each by more than any stated margin, and it's otherwise too close to tell if one is within that margin. Signs are counted likewise. A percentage is null where the mean size is within the margin. Agreement between methods doesn't show that they're right.", "quantities": [{"quantity": "the barrier from the lowest earlier minimum on the surface to the saddle, in eV", "methods_and_checks": ["Plane-wave PAW DFT on slabs in VASP 6.6.1, with no zero-point terms. A learned potential proposed the structures, r²SCAN+rVV10 converged them, and any other method is a single point on those. Where 17 saddles from the same search were set against experiments, mostly for small molecules on silicon and metals, r²SCAN+rVV10's energy from the gas was off by 0.38 eV on average (70% of their mean size), and too low in 16. Against seven measured activation energies of eliminations from silanes, halodisilanes and germanes in the gas, r²SCAN+rVV10 with zero-point terms was off by 0.18 eV on average (8%), and missed our mark on the changes between like reactions (0.28 eV off, or about 100% of their mean size). On those molecules ωB97M-V (7%) and CCSD(T) (5%) met our marks. The highest step of one atom's removal didn't predict the measured activation energies of eight whole etches of Si and SiO₂, and missed our mark. Three of those, all by halogens or their atoms, had a stage for which no path to a stable product was found, and the other five were off by 0.8 eV on average (about 80%). These checks, and any counts of repeated searches, are from calculations in our DFT code, another code. The quickest 26 of 28 steps that were searched afresh in both codes had the same sort of outcome, though in one a search found only a part of the path. Their r²SCAN+rVV10 barriers and other energies differed by a mean 0.018 eV (under 2%), and by at most 0.05 eV but for two reaction energies (0.13 and 0.28 eV), whose searches probably found different products. The other 2 weren't compared. RPBE has no dispersion term, so can put a state that dispersion binds, as it does a large adsorbed molecule, far too high. The methods' agreement is therefore also counted without it. A value “on a cluster” is a hybrid's on the slab, corrected to the named method on a cluster that is cut from it, and so isn't independent of that hybrid's."], "members": [{"member": "HF", "note": "Its own record lists a doubt.", "r²SCAN+rVV10": 1.58, "CCSD(T) on a cluster": 1.81, "HSE06-D3(BJ)": 1.67, "rev-vdW-DF2": 1.51, "RPBE": 1.59, "ωB97M-V on a cluster": 1.68}, {"member": "H₂O", "note": "Its own record lists a doubt.", "r²SCAN+rVV10": 1.5, "CCSD(T) on a cluster": 1.81, "HSE06-D3(BJ)": 1.65, "rev-vdW-DF2": 1.45, "RPBE": 1.82, "ωB97M-V on a cluster": 1.68}], "agreement": {"margin": 0.03, "all methods but CCSD(T) on a cluster and RPBE and ωB97M-V on a cluster": {"on_each_member's_sign": {"agree": 2, "disagree": 0}, "on_each_pair's_order": {"agree": 0, "disagree": 0, "too_close_to_tell": 1}}, "all methods": {"on_each_member's_sign": {"agree": 2, "disagree": 0}, "on_each_pair's_order": {"agree": 0, "disagree": 1}}, "HSE06-D3(BJ) against r²SCAN+rVV10": {"on_each_member's_sign": {"agree": 2, "disagree": 0}, "on_each_pair's_order": {"agree": 0, "disagree": 0, "too_close_to_tell": 1}, "mean_difference": 0.12, "mean_absolute_difference_as_percent_of_the_mean_size": 7.8, "mean_absolute_difference_in_changes_between_members_as_percent_of_their_mean_size": 75.0}, "rev-vdW-DF2 against r²SCAN+rVV10": {"on_each_member's_sign": {"agree": 2, "disagree": 0}, "on_each_pair's_order": {"agree": 1, "disagree": 0}, "mean_difference": -0.06, "mean_absolute_difference_as_percent_of_the_mean_size": 3.9, "mean_absolute_difference_in_changes_between_members_as_percent_of_their_mean_size": 25.0}, "CCSD(T) on a cluster against r²SCAN+rVV10": {"on_each_member's_sign": {"agree": 2, "disagree": 0}, "on_each_pair's_order": {"agree": 0, "disagree": 0, "too_close_to_tell": 1}, "mean_difference": 0.27, "mean_absolute_difference_as_percent_of_the_mean_size": 17.5, "mean_absolute_difference_in_changes_between_members_as_percent_of_their_mean_size": 100.0}, "RPBE against r²SCAN+rVV10": {"on_each_member's_sign": {"agree": 2, "disagree": 0}, "on_each_pair's_order": {"agree": 0, "disagree": 1}, "mean_difference": 0.165, "mean_absolute_difference_as_percent_of_the_mean_size": 10.7, "mean_absolute_difference_in_changes_between_members_as_percent_of_their_mean_size": 387.5}, "ωB97M-V on a cluster against r²SCAN+rVV10": {"on_each_member's_sign": {"agree": 2, "disagree": 0}, "on_each_pair's_order": {"agree": 0, "disagree": 0, "too_close_to_tell": 1}, "mean_difference": 0.14, "mean_absolute_difference_as_percent_of_the_mean_size": 9.1, "mean_absolute_difference_in_changes_between_members_as_percent_of_their_mean_size": 100.0}}}, {"quantity": "the largest rise on the whole way from the reactants to the products, any desorption included, in eV", "methods_and_checks": ["Plane-wave PAW DFT on slabs in VASP 6.6.1, with no zero-point terms. A learned potential proposed the structures, r²SCAN+rVV10 converged them, and any other method is a single point on those. Where 17 saddles from the same search were set against experiments, mostly for small molecules on silicon and metals, r²SCAN+rVV10's energy from the gas was off by 0.38 eV on average (70% of their mean size), and too low in 16. Against seven measured activation energies of eliminations from silanes, halodisilanes and germanes in the gas, r²SCAN+rVV10 with zero-point terms was off by 0.18 eV on average (8%), and missed our mark on the changes between like reactions (0.28 eV off, or about 100% of their mean size). On those molecules ωB97M-V (7%) and CCSD(T) (5%) met our marks. The highest step of one atom's removal didn't predict the measured activation energies of eight whole etches of Si and SiO₂, and missed our mark. Three of those, all by halogens or their atoms, had a stage for which no path to a stable product was found, and the other five were off by 0.8 eV on average (about 80%). These checks, and any counts of repeated searches, are from calculations in our DFT code, another code. The quickest 26 of 28 steps that were searched afresh in both codes had the same sort of outcome, though in one a search found only a part of the path. Their r²SCAN+rVV10 barriers and other energies differed by a mean 0.018 eV (under 2%), and by at most 0.05 eV but for two reaction energies (0.13 and 0.28 eV), whose searches probably found different products. The other 2 weren't compared. RPBE has no dispersion term, so can put a state that dispersion binds, as it does a large adsorbed molecule, far too high. The methods' agreement is therefore also counted without it. A value “on a cluster” is a hybrid's on the slab, corrected to the named method on a cluster that is cut from it, and so isn't independent of that hybrid's."], "members": [{"member": "HF", "note": "Its own record lists a doubt.", "r²SCAN+rVV10": 1.58, "CCSD(T) on a cluster": 1.81, "HSE06-D3(BJ)": 1.67, "rev-vdW-DF2": 1.51, "RPBE": 1.59, "ωB97M-V on a cluster": 1.68}, {"member": "H₂O", "note": "Its own record lists a doubt.", "r²SCAN+rVV10": 1.5, "CCSD(T) on a cluster": 1.81, "HSE06-D3(BJ)": 1.65, "rev-vdW-DF2": 1.45, "RPBE": 1.82, "ωB97M-V on a cluster": 1.68}], "agreement": {"margin": 0.03, "all methods but CCSD(T) on a cluster and RPBE and ωB97M-V on a cluster": {"on_each_member's_sign": {"agree": 2, "disagree": 0}, "on_each_pair's_order": {"agree": 0, "disagree": 0, "too_close_to_tell": 1}}, "all methods": {"on_each_member's_sign": {"agree": 2, "disagree": 0}, "on_each_pair's_order": {"agree": 0, "disagree": 1}}, "HSE06-D3(BJ) against r²SCAN+rVV10": {"on_each_member's_sign": {"agree": 2, "disagree": 0}, "on_each_pair's_order": {"agree": 0, "disagree": 0, "too_close_to_tell": 1}, "mean_difference": 0.12, "mean_absolute_difference_as_percent_of_the_mean_size": 7.8, "mean_absolute_difference_in_changes_between_members_as_percent_of_their_mean_size": 75.0}, "rev-vdW-DF2 against r²SCAN+rVV10": {"on_each_member's_sign": {"agree": 2, "disagree": 0}, "on_each_pair's_order": {"agree": 1, "disagree": 0}, "mean_difference": -0.06, "mean_absolute_difference_as_percent_of_the_mean_size": 3.9, "mean_absolute_difference_in_changes_between_members_as_percent_of_their_mean_size": 25.0}, "CCSD(T) on a cluster against r²SCAN+rVV10": {"on_each_member's_sign": {"agree": 2, "disagree": 0}, "on_each_pair's_order": {"agree": 0, "disagree": 0, "too_close_to_tell": 1}, "mean_difference": 0.27, "mean_absolute_difference_as_percent_of_the_mean_size": 17.5, "mean_absolute_difference_in_changes_between_members_as_percent_of_their_mean_size": 100.0}, "RPBE against r²SCAN+rVV10": {"on_each_member's_sign": {"agree": 2, "disagree": 0}, "on_each_pair's_order": {"agree": 0, "disagree": 1}, "mean_difference": 0.165, "mean_absolute_difference_as_percent_of_the_mean_size": 10.7, "mean_absolute_difference_in_changes_between_members_as_percent_of_their_mean_size": 387.5}, "ωB97M-V on a cluster against r²SCAN+rVV10": {"on_each_member's_sign": {"agree": 2, "disagree": 0}, "on_each_pair's_order": {"agree": 0, "disagree": 0, "too_close_to_tell": 1}, "mean_difference": 0.14, "mean_absolute_difference_as_percent_of_the_mean_size": 9.1, "mean_absolute_difference_in_changes_between_members_as_percent_of_their_mean_size": 100.0}}}, {"quantity": "the saddle's energy from the gas, in eV", "methods_and_checks": ["Plane-wave PAW DFT on slabs in VASP 6.6.1, with no zero-point terms. A learned potential proposed the structures, r²SCAN+rVV10 converged them, and any other method is a single point on those. Where 17 saddles from the same search were set against experiments, mostly for small molecules on silicon and metals, r²SCAN+rVV10's energy from the gas was off by 0.38 eV on average (70% of their mean size), and too low in 16. Against seven measured activation energies of eliminations from silanes, halodisilanes and germanes in the gas, r²SCAN+rVV10 with zero-point terms was off by 0.18 eV on average (8%), and missed our mark on the changes between like reactions (0.28 eV off, or about 100% of their mean size). On those molecules ωB97M-V (7%) and CCSD(T) (5%) met our marks. The highest step of one atom's removal didn't predict the measured activation energies of eight whole etches of Si and SiO₂, and missed our mark. Three of those, all by halogens or their atoms, had a stage for which no path to a stable product was found, and the other five were off by 0.8 eV on average (about 80%). These checks, and any counts of repeated searches, are from calculations in our DFT code, another code. The quickest 26 of 28 steps that were searched afresh in both codes had the same sort of outcome, though in one a search found only a part of the path. Their r²SCAN+rVV10 barriers and other energies differed by a mean 0.018 eV (under 2%), and by at most 0.05 eV but for two reaction energies (0.13 and 0.28 eV), whose searches probably found different products. The other 2 weren't compared. RPBE has no dispersion term, so can put a state that dispersion binds, as it does a large adsorbed molecule, far too high. The methods' agreement is therefore also counted without it. A value “on a cluster” is a hybrid's on the slab, corrected to the named method on a cluster that is cut from it, and so isn't independent of that hybrid's."]}, {"quantity": "the adsorption energy, in eV", "methods_and_checks": ["Plane-wave PAW DFT on slabs in VASP 6.6.1, with no zero-point terms. A learned potential proposed the structures, r²SCAN+rVV10 converged them, and any other method is a single point on those. Where 17 saddles from the same search were set against experiments, mostly for small molecules on silicon and metals, r²SCAN+rVV10's energy from the gas was off by 0.38 eV on average (70% of their mean size), and too low in 16. Against seven measured activation energies of eliminations from silanes, halodisilanes and germanes in the gas, r²SCAN+rVV10 with zero-point terms was off by 0.18 eV on average (8%), and missed our mark on the changes between like reactions (0.28 eV off, or about 100% of their mean size). On those molecules ωB97M-V (7%) and CCSD(T) (5%) met our marks. The highest step of one atom's removal didn't predict the measured activation energies of eight whole etches of Si and SiO₂, and missed our mark. Three of those, all by halogens or their atoms, had a stage for which no path to a stable product was found, and the other five were off by 0.8 eV on average (about 80%). These checks, and any counts of repeated searches, are from calculations in our DFT code, another code. The quickest 26 of 28 steps that were searched afresh in both codes had the same sort of outcome, though in one a search found only a part of the path. Their r²SCAN+rVV10 barriers and other energies differed by a mean 0.018 eV (under 2%), and by at most 0.05 eV but for two reaction energies (0.13 and 0.28 eV), whose searches probably found different products. The other 2 weren't compared. RPBE has no dispersion term, so can put a state that dispersion binds, as it does a large adsorbed molecule, far too high. The methods' agreement is therefore also counted without it. A value “on a cluster” is a hybrid's on the slab, corrected to the named method on a cluster that is cut from it, and so isn't independent of that hybrid's."]}, {"quantity": "the reaction energy, in eV", "methods_and_checks": ["Plane-wave PAW DFT on slabs in VASP 6.6.1, with no zero-point terms. A learned potential proposed the structures, r²SCAN+rVV10 converged them, and any other method is a single point on those. Where 17 saddles from the same search were set against experiments, mostly for small molecules on silicon and metals, r²SCAN+rVV10's energy from the gas was off by 0.38 eV on average (70% of their mean size), and too low in 16. Against seven measured activation energies of eliminations from silanes, halodisilanes and germanes in the gas, r²SCAN+rVV10 with zero-point terms was off by 0.18 eV on average (8%), and missed our mark on the changes between like reactions (0.28 eV off, or about 100% of their mean size). On those molecules ωB97M-V (7%) and CCSD(T) (5%) met our marks. The highest step of one atom's removal didn't predict the measured activation energies of eight whole etches of Si and SiO₂, and missed our mark. Three of those, all by halogens or their atoms, had a stage for which no path to a stable product was found, and the other five were off by 0.8 eV on average (about 80%). These checks, and any counts of repeated searches, are from calculations in our DFT code, another code. The quickest 26 of 28 steps that were searched afresh in both codes had the same sort of outcome, though in one a search found only a part of the path. Their r²SCAN+rVV10 barriers and other energies differed by a mean 0.018 eV (under 2%), and by at most 0.05 eV but for two reaction energies (0.13 and 0.28 eV), whose searches probably found different products. The other 2 weren't compared. RPBE has no dispersion term, so can put a state that dispersion binds, as it does a large adsorbed molecule, far too high. The methods' agreement is therefore also counted without it. A value “on a cluster” is a hybrid's on the slab, corrected to the named method on a cluster that is cut from it, and so isn't independent of that hybrid's."], "members": [{"member": "HF", "note": "Its own record lists a doubt. It's to the lowest product found, which is at another bond or site than the path. The path's own is -0.41 eV in r²SCAN+rVV10, from a higher form of the surface. This value counts from a form of the surface 0.06 eV below the prepared one in r²SCAN+rVV10. ", "r²SCAN+rVV10": -0.49, "HSE06-D3(BJ)": -0.35, "rev-vdW-DF2": -0.37, "RPBE": -0.03}, {"member": "H₂O", "note": "Its own record lists a doubt. It's to the lowest product found, which is at another bond or site than the path. The path's own is +0.00 eV in r²SCAN+rVV10.", "r²SCAN+rVV10": -0.22, "HSE06-D3(BJ)": -0.12, "rev-vdW-DF2": -0.12, "RPBE": 0.28}], "agreement": {"margin": 0.03, "all methods but RPBE": {"on_each_member's_sign": {"agree": 2, "disagree": 0}, "on_each_pair's_order": {"agree": 1, "disagree": 0}}, "all methods": {"on_each_member's_sign": {"agree": 0, "disagree": 1, "too_close_to_tell": 1}, "on_each_pair's_order": {"agree": 1, "disagree": 0}}, "HSE06-D3(BJ) against r²SCAN+rVV10": {"on_each_member's_sign": {"agree": 2, "disagree": 0}, "on_each_pair's_order": {"agree": 1, "disagree": 0}, "mean_difference": 0.12, "mean_absolute_difference_as_percent_of_the_mean_size": 33.8, "mean_absolute_difference_in_changes_between_members_as_percent_of_their_mean_size": 14.8}, "rev-vdW-DF2 against r²SCAN+rVV10": {"on_each_member's_sign": {"agree": 2, "disagree": 0}, "on_each_pair's_order": {"agree": 1, "disagree": 0}, "mean_difference": 0.11, "mean_absolute_difference_as_percent_of_the_mean_size": 31.0, "mean_absolute_difference_in_changes_between_members_as_percent_of_their_mean_size": 7.4}, "RPBE against r²SCAN+rVV10": {"on_each_member's_sign": {"agree": 0, "disagree": 1, "too_close_to_tell": 1}, "on_each_pair's_order": {"agree": 1, "disagree": 0}, "mean_difference": 0.48, "mean_absolute_difference_as_percent_of_the_mean_size": 135.2, "mean_absolute_difference_in_changes_between_members_as_percent_of_their_mean_size": 14.8}}}]}